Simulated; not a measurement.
{"formula": "SrTiO3", "space_group": "P6_3/mmc", "property": "phonon spectrum", "method": {"name": "harmonic phonons by finite displacements in r²SCAN", "program": "Our DFT code for the forces and phonopy 4.13 for the interpolation, with our own scripts for the force constants and sums", "known_error": "In our tests of r²SCAN, 11 of 136 crystals with a measured structure had an imaginary mode, and in 7 crystals whose lowest mode was at 20i to 73i cm⁻¹, VASP's lay within 9 cm⁻¹ of it."}, "notes": ["The force constants are from frozen waves at 4 distinct wavevectors, on a superlattice that is at least 11 Å across.", "The LO–TO splitting is from Born charges and ε∞ found by perturbation theory in our DFT code with r²SCAN.", "The zone's boundary is listed only where a wave doubles the cell.", "The dispersion's lines are in the reciprocal axes of the conventional cell, and run from Γ up to the wave that doubles the primitive cell. A point with * is interpolated, which is least sure for the lowest branches, and can make a real mode imaginary. At ζ = 0 the longitudinal modes have their shift for that direction.", "A negative frequency is an imaginary one.", "The remaining notes are on the crystal's structure and ground state.", "The gap in r²SCAN is typically 20 to 30% too narrow, by our tests."], "caution": "Some of these results are doubtful; see the notes after them.", "structure": {"cell": {"a": 5.576, "c": 13.743}, "sites": [["Sr", "2b", 0, 0, 0.25], ["Sr", "4f", "1/3", "2/3", 0.1037], ["Ti", "2a", 0, 0, 0], ["Ti", "4f", "1/3", "2/3", 0.6532], ["O", "6h", 0.5112, 0.0224, 0.25], ["O", "12k", 0.1644, 0.3288, 0.582]], "relaxed_in": "r²SCAN", "starting_structure": "a calculated one from the Materials Project"}, "values": {"has_imaginary_modes": true, "most_imaginary_frequency_cm-1": -93, "most_imaginary_at": "Γ", "highest_frequency_cm-1": 869, "optical_frequencies_at_gamma_cm-1": [-93, -91, -91, -49, -49, 26, 26, 72, 79, 81, 81, 87, 91, 91, 100, 104, 106, 108, 108, 109, 112, 112, 119, 119, 125, 129, 129, 143, 154, 154, 181, 187, 188, 188, 202, 202, 211, 212, 232, 237, 237, 239, 239, 277, 277, 305, 305, 362, 363, 363, 373, 373, 385, 385, 386, 410, 410, 426, 439, 439, 441, 441, 456, 456, 464, 478, 478, 478, 481, 481, 485, 506, 534, 534, 536, 536, 554, 554, 555, 555, 632, 633, 654, 746, 837, 861, 869], "frequencies_at_zone_boundary_cm-1": {"A": [-80, -80, -80, -80, -64, -64, 36, 36, 36, 36, 78, 78, 81, 81, 81, 81, 102, 102, 113, 113, 113, 113, 115, 115, 127, 127, 127, 127, 144, 144, 147, 147, 174, 174, 174, 174, 196, 196, 196, 196, 204, 204, 291, 291, 291, 291, 305, 305, 314, 314, 314, 314, 380, 380, 380, 380, 413, 413, 431, 431, 431, 431, 447, 447, 447, 447, 463, 463, 479, 479, 479, 479, 481, 481, 535, 535, 535, 535, 555, 555, 555, 555, 633, 633, 653, 653, 832, 832, 865, 865], "M": [-52, 30, 41, 64, 79, 82, 85, 94, 95, 95, 98, 100, 101, 101, 102, 105, 107, 113, 117, 118, 121, 122, 130, 134, 149, 158, 158, 163, 163, 179, 194, 194, 201, 206, 212, 215, 226, 227, 236, 242, 246, 257, 270, 275, 278, 288, 295, 300, 305, 310, 319, 325, 328, 331, 363, 364, 366, 392, 393, 401, 423, 426, 439, 446, 446, 452, 458, 463, 479, 481, 485, 489, 503, 506, 540, 544, 545, 546, 547, 549, 554, 558, 593, 606, 730, 743, 770, 789, 844, 858], "L": [-41, -41, 69, 69, 83, 83, 90, 90, 95, 95, 96, 96, 104, 104, 105, 105, 115, 115, 120, 120, 136, 136, 143, 143, 144, 144, 149, 149, 172, 172, 174, 174, 194, 194, 211, 211, 236, 236, 236, 236, 264, 264, 275, 275, 283, 283, 292, 292, 318, 318, 329, 329, 337, 337, 342, 342, 363, 363, 414, 414, 426, 426, 435, 435, 448, 448, 469, 469, 478, 478, 482, 482, 506, 506, 542, 542, 546, 546, 547, 547, 558, 558, 599, 599, 736, 736, 780, 780, 852, 852]}, "dispersion_cm-1": {"(ζ, 0, 0)": {"ζ = 0": [-93, -91, -91, -49, -49, 0, 0, 0, 26, 26, 72, 79, 81, 81, 87, 91, 91, 100, 104, 106, 108, 108, 109, 112, 118, 119, 125, 129, 129, 143, 154, 154, 169, 181, 187, 188, 188, 202, 202, 211, 212, 232, 237, 237, 239, 277, 277, 305, 305, 362, 363, 363, 373, 373, 385, 385, 386, 410, 410, 421, 426, 439, 439, 441, 441, 456, 460, 464, 478, 478, 481, 481, 485, 495, 506, 534, 534, 536, 536, 554, 554, 555, 632, 633, 654, 746, 787, 837, 861, 869], "ζ = 1/4*": [-65, -33, 16, 28, 61, 74, 75, 80, 82, 86, 90, 93, 96, 100, 100, 106, 110, 111, 113, 116, 119, 120, 127, 129, 131, 141, 142, 145, 152, 153, 155, 181, 185, 188, 188, 194, 199, 222, 223, 226, 229, 233, 240, 261, 266, 267, 285, 300, 308, 315, 316, 344, 359, 365, 369, 371, 383, 387, 406, 412, 422, 426, 433, 451, 452, 454, 463, 469, 472, 482, 489, 489, 496, 510, 514, 524, 538, 538, 545, 550, 552, 556, 618, 621, 713, 740, 783, 803, 853, 864], "ζ = 1/2": [-52, 30, 41, 64, 79, 82, 85, 94, 95, 95, 98, 100, 101, 101, 102, 105, 107, 113, 117, 118, 121, 122, 130, 134, 149, 158, 158, 163, 163, 179, 194, 194, 201, 206, 212, 215, 226, 227, 236, 242, 246, 257, 270, 275, 278, 288, 295, 300, 305, 310, 319, 325, 328, 331, 363, 364, 366, 392, 393, 401, 423, 426, 439, 446, 446, 452, 458, 463, 479, 481, 485, 489, 503, 506, 540, 544, 545, 546, 547, 549, 554, 558, 593, 606, 730, 743, 770, 789, 844, 858]}, "(ζ, ζ, 0)": {"ζ = 0": [-93, -91, -91, -49, -49, 0, 0, 0, 26, 26, 72, 79, 81, 81, 87, 91, 91, 100, 104, 106, 108, 108, 109, 112, 118, 119, 125, 129, 129, 143, 154, 154, 169, 181, 187, 188, 188, 202, 202, 211, 212, 232, 237, 237, 239, 277, 277, 305, 305, 362, 363, 363, 373, 373, 385, 385, 386, 410, 410, 421, 426, 439, 439, 441, 441, 456, 460, 464, 478, 478, 481, 481, 485, 495, 506, 534, 534, 536, 536, 554, 554, 555, 632, 633, 654, 746, 787, 837, 861, 869], "ζ = 1/3*": [-47, 73, 73, 81, 82, 82, 89, 89, 96, 106, 109, 110, 111, 111, 113, 113, 122, 122, 124, 124, 127, 136, 136, 146, 146, 154, 154, 178, 178, 192, 196, 196, 215, 215, 223, 226, 242, 242, 242, 244, 245, 245, 253, 264, 264, 277, 277, 295, 309, 309, 323, 336, 336, 346, 359, 369, 375, 375, 393, 393, 421, 421, 439, 439, 447, 447, 452, 453, 478, 478, 490, 493, 493, 507, 545, 545, 546, 546, 548, 548, 551, 567, 597, 597, 739, 739, 780, 780, 839, 849], "ζ = 1/2": [-52, 30, 41, 64, 79, 82, 85, 94, 95, 95, 98, 100, 101, 101, 102, 105, 107, 113, 117, 118, 121, 122, 130, 134, 149, 158, 158, 163, 163, 179, 194, 194, 201, 206, 212, 215, 226, 227, 236, 242, 246, 257, 270, 275, 278, 288, 295, 300, 305, 310, 319, 325, 328, 331, 363, 364, 366, 392, 393, 401, 423, 426, 439, 446, 446, 452, 458, 463, 479, 481, 485, 489, 503, 506, 540, 544, 545, 546, 547, 549, 554, 558, 593, 606, 730, 743, 770, 789, 844, 858]}, "(0, 0, ζ)": {"ζ = 0": [-93, -91, -91, -49, -49, 0, 0, 0, 26, 26, 72, 79, 81, 81, 91, 91, 100, 103, 106, 108, 108, 109, 112, 112, 119, 119, 125, 129, 129, 130, 154, 154, 181, 187, 188, 188, 202, 202, 211, 212, 232, 237, 237, 239, 239, 277, 277, 305, 305, 357, 363, 363, 373, 373, 385, 385, 386, 410, 410, 426, 439, 439, 441, 441, 456, 456, 462, 464, 478, 478, 478, 481, 481, 485, 534, 534, 536, 536, 554, 554, 555, 555, 632, 633, 653, 654, 828, 837, 861, 869], "ζ = 1/4*": [-89, -89, -86, -62, -62, 21, 21, 29, 36, 36, 47, 70, 70, 80, 99, 99, 101, 105, 105, 108, 108, 113, 113, 122, 123, 123, 123, 129, 129, 132, 159, 159, 167, 177, 189, 189, 196, 200, 200, 204, 204, 209, 267, 277, 277, 281, 281, 301, 301, 339, 346, 346, 375, 375, 384, 384, 398, 419, 419, 422, 438, 438, 441, 441, 453, 453, 462, 464, 479, 479, 479, 480, 480, 484, 535, 535, 536, 536, 555, 555, 555, 555, 633, 633, 653, 654, 829, 836, 862, 868], "ζ = 1/2": [-80, -80, -80, -80, -64, -64, 36, 36, 36, 36, 78, 78, 81, 81, 81, 81, 102, 102, 113, 113, 113, 113, 115, 115, 127, 127, 127, 127, 144, 144, 147, 147, 174, 174, 174, 174, 196, 196, 196, 196, 204, 204, 291, 291, 291, 291, 305, 305, 314, 314, 314, 314, 380, 380, 380, 380, 413, 413, 431, 431, 431, 431, 447, 447, 447, 447, 463, 463, 479, 479, 479, 479, 481, 481, 535, 535, 535, 535, 555, 555, 555, 555, 633, 633, 653, 653, 832, 832, 865, 865]}}, "density_of_states": {"bin_width_cm-1": 50, "percent_of_modes": [1, 11, 16, 9, 8, 7, 6, 6, 7, 9, 7, 4, 2, 0, 2, 2, 1, 2], "percent_imaginary": 1.6}, "mean_frequency_cm-1": null, "zero_point_energy_meV_per_atom": null, "vibrational_entropy_J_per_K_mol_atoms": null, "isochoric_heat_capacity_J_per_K_mol_atoms": null}, "measured": ["Measured on SrTiO3 (cubic perovskite, Pm-3m): highest zone-centre phonon 546 cm⁻¹ (earlier experimental reports).", "Measured on SrTiO3 (cubic perovskite, Pm-3m): highest zone-centre phonon 544 cm⁻¹ (single crystal, 300 K, infrared ellipsometry)."], "ground_state": {"method": "r²SCAN", "program": "our DFT code", "energy_above_hull_meV_per_atom": 47, "magnetic_order": "none"}, "notes_on_the_results": {"notes": ["There are imaginary modes at 4 of the 4 wavevectors that were calculated. The lowest calculated mode is 93i cm⁻¹ at Γ. It has 100% of its kinetic energy on O, and moves the atoms mostly perpendicular to c. O moves furthest. So the crystal would distort at 0 K, unless zero-point motion prevents it. Heat can make such a structure stable, which harmonic phonons can't show.", "The optical frequencies at Γ are without the shift of the longitudinal modes, which takes none above the highest.", "The sums over the modes don't count as values, since they need every mode to be real. With every imaginary mode, which is 1.6% of all, taken as a real one of the same size, the sums over the zone give a mean frequency of 316 cm⁻¹, a zero-point energy of 58.8 meV per atom, and at 298 K an entropy of 23.6 and a heat capacity of 19.9 J/(K·mol of atoms). The lowest gap in the spectrum runs from 567 to 593 cm⁻¹.", "The remaining notes are on the crystal's structure and ground state.", "The crystal lies 47 meV per atom above another structure of this formula, one from the Materials Project in space group I4/mcm."]}, "run_times": {"this_property": ["Our DFT code, r²SCAN single point (30 atoms, 144 k-points): 50 s on 4 vCPUs (AMD EPYC).", "Our DFT code, r²SCAN single point, 49 runs: from 41 s (30 atoms, 144 k-points) to 2.7 min (60 atoms, 72 k-points) on 16 vCPUs (AMD EPYC), summing to 88 min.", "Our DFT code, r²SCAN DFPT permittivity and Born charges with their ground state (30 atoms, 50 k-points, further k-points of its own for the field's response): 77 s on 16 vCPUs (AMD EPYC).", "phonopy, phonon spectrum and thermal properties from given force constants (30 atoms): 8 s on 4 vCPUs (AMD EPYC).", "phonopy, phonon density of states from given force constants (30 atoms): 3 s on 4 vCPUs (AMD EPYC).", "phonopy, phonon dispersion from given force constants (30 atoms): 2 s on 4 vCPUs (AMD EPYC).", "Together these used 24 vCPU-hours."]}}